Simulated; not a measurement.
{"formula": "BiCuO2", "space_group": "C2/m", "property": "lattice thermal conductivity", "of": {"temperature_K": 300}, "method": {"name": "harmonic phonons by finite displacements in r²SCAN", "program": "Our DFT code for the forces and phonopy 4.13 for the interpolation, with our own scripts for the force constants and sums", "known_error": "In our tests of r²SCAN, 11 of 136 crystals with a measured structure had an imaginary mode, and in 7 crystals whose lowest mode was at 20i to 73i cm⁻¹, VASP's lay within 9 cm⁻¹ of it."}, "notes": ["Wavevectors q are in the reciprocal axes of the conventional cell.", "The vibrations are calculated without spin–orbit coupling, which can shift them with such heavy atoms.", "The remaining notes are on the crystal's structure and ground state.", "r²SCAN binds monovalent Cu in oxides too weakly against divalent Cu and the metal, by about 0.1 eV for each Cu atom in our test against measurement. So it makes Cu₂O unstable against CuO and Cu, though the real one is stable.", "r²SCAN puts Cu's and Ag's filled d levels too high, so such a compound's gap is typically 0.8 to 1.5 eV too narrow, and can close.", "With spin–orbit coupling a gap in r²SCAN is usually too narrow, so it needn't be nearer the real one than the gap without."], "caution": "Some of these results are doubtful; see the notes after them.", "structure": {"cell": {"a": 11.408, "b": 3.594, "c": 6.799, "beta": 99.35}, "sites": [["Bi", "4i", 0.2442, 0, 0.7363], ["Cu", "2a", 0, 0, 0], ["Cu", "2d", 0, 0.5, 0.5], ["O", "4i", 0.1515, 0, 0.1294], ["O", "4i", 0.3415, 0, 0.4897]], "relaxed_in": "r²SCAN", "starting_structure": "a calculated one from the Alexandria database"}, "values": {"conductivity_W_per_m_K": null}, "ground_state": {"method": "r²SCAN", "program": "our DFT code", "energy_above_hull_meV_per_atom": 100, "magnetic_order": "none"}, "notes_on_the_results": {"notes": ["No conductivity was calculated, since the Boltzmann equation needs every phonon to be real.", "There are imaginary modes at 1 of the 6 wavevectors that were calculated. The lowest calculated mode is 28i cm⁻¹ at q = (1/2, 1/2, 1/2). It has 59% of its kinetic energy on Cu, 21% on Bi and 20% on O. Cu moves furthest. So the crystal would distort at 0 K, unless zero-point motion prevents it. Heat can make such a structure stable, which harmonic phonons can't show.", "The remaining notes are on the crystal's structure and ground state.", "Another structure of this formula, one from the Materials Project in space group P2_1/m, lies 51 meV per atom below the crystal."]}, "run_times": {"this_property": ["Our DFT code, r²SCAN single point, 21 runs (8 atoms, 192 k-points): 14 to 35 s each on 4 vCPUs, summing to 9.3 min.", "Our DFT code, r²SCAN single point, 53 runs (16 atoms, 96 k-points): 13 to 27 s each on 16 vCPUs, summing to 16 min.", "Our DFT code, r²SCAN DFPT permittivity and Born charges with their ground state (8 atoms, 120 k-points, further k-points of its own for the field's response): 23 s on 16 vCPUs (AMD EPYC).", "phonopy, phonon spectrum and thermal properties from given force constants (8 atoms): 4 s on 4 vCPUs (AMD EPYC).", "phonopy, phonon density of states from given force constants (8 atoms): 2 s on 4 vCPUs (AMD EPYC).", "Together these used 4.9 vCPU-hours."]}}